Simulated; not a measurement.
{"material": "amorphous SiO₂/largely crystalline HfO₂ with an oxide layer of Sr, at 10.9×10¹⁴ cations/cm²", "family": "thinner and thicker dipole layers between amorphous silica and largely crystalline hafnia", "design": {"dopant": "Sr", "codopant": null, "share": 50, "cations": 12}, "added_cations_1e14_per_cm2": {"Sr": 10.88}, "method": "Learned potentials made this structure. NEP89 quenched the two films, and PET-MAD relaxed them, and then, with every mass set to 25 u, melted the middle of the stack at 5000 K, held it at 3200 K for 4.5 ps, cooled it to 1400 K in 9 ps and then to 100 K, and relaxed it. r²SCAN at 500 eV (PAW, Γ point, dipole correction) then relaxed it for up to 12 steps, towards 0.12 eV/Å. Atoms tagged 0 stayed where the potentials put them, and those tagged 2 moved as one body. The undoped stacks' and crystalline oxides' values were calculated beforehand in the DFT code, with the same PAW files. A threshold shift is the vacuum step of a blank, which is the same stack with a layer of HfO₂, less this stack's. The blank's layer has as many cations as this one. What HSE06 adds to the blank is taken from a blank with eight. No cell was tested for whether bonds still join the silica to the hafnia.", "check_against_measurements": "At this dose the method failed its check. With La, Al and Y, mean shifts from the blank were 0.37 V off, where predicting no shift gives 0.29, though the three came out in the measured order. From the stack with no layer, which wasn't the check's zero, they were 0.20 V off. The measured values were interpolated or scaled from other doses, and the other elements and quantities are unchecked at this one. Measured with Sr alone, in other stacks: the most negative of five caps of unknown dose (Kirsch et al., Applied Physics Letters, 2008), whose shifts were 0.25 to 0.6 V in size (Sivasubramani et al., VLSI Symposium 2007).", "limits": "There is no silicon channel, gate metal or fixed charge, and the layer was put at the interface by hand. The potentials have no explicit long-range electrostatics. PET-MAD's energies favour large dipoles more than r²SCAN's do, so it probably exaggerates differences between layers. The slab's free faces can set its gap. The melt's height is fixed by an assumed volume for each oxide, which the added thickness mostly repeats.", "note": "This is one small glass. Its step scatters from glass to glass by 0.6 to 1.2 V, depending on the layer, so only the mean of many is a prediction. A state's shares are as the DFT code divides it among the atoms, and another division would give other shares.", "zero_of_the_shifts": "The blank only adds HfO₂ to HfO₂, which should shift nothing, yet its vacuum step lies 0.41 ± 0.05 V from that of the stack with no layer, for an unknown cause. So the zero of these shifts is unsure by about that much, and those from the blank were mostly more negative than the measured ones.", "threshold_shift_of_all_cells_V": {"mean": -1.608, "standard_error": 0.092, "cells": 128, "mean_from_the_stack_with_no_layer": -1.198}, "r2SCAN": {"vacuum_step_hafnia_less_silica_eV": 1.546, "slab_gap_eV": 2.59, "highest_filled_state_shares": {"Si": 0.0, "O": 0.95, "Hf": 0.04, "Sr": 0.0}, "lowest_empty_state_shares": {"Si": 0.35, "O": 0.62, "Hf": 0.0, "Sr": 0.03}, "threshold_shift_V": -3.266, "largest_force_left_eV_per_angstrom": 0.062, "dopants": {"Sr": {"effective_coordination_number": 5.4, "oxygen_bond_angstrom": 2.548, "share_of_its_oxygens_on_Si": 0.38, "share_of_its_oxygens_on_Hf": 0.72}}, "Si_O_Si_bridges": 42, "oxygens_on_one_Si": 13, "O_O_bonds": 0}, "structure_from_the_learned_potentials": {"cell_angstrom": [10.5, 10.5, 31.0], "elements": "Si O O Si Si O O O O Si O O O Si O Si O Si O O O O Si O Si Si Si Si O O Si O O O Si Si Si Si O O O O Si O O O Si O O O O O O O O Si O O O O O O O O O Si O Si O Si O Si O O O Hf O O Hf O Hf Hf Hf O O Hf Hf O Hf O O O Hf O Hf O O O O O Hf Hf O O Hf O Hf O O O O O O Hf Hf O O Hf O O O O O Hf O Hf O O O Hf O Hf O O O Hf Hf O O Hf O O O O Sr O O Sr O O O Sr O O Sr Sr O Sr Sr O Sr Sr O Sr O O Sr Sr", "tags": "011110101110101011011100011100110011010010000101001111111101111000100001212211212121211222211211112122212211112111122122121122222212211212112121111111111111111111111111", "positions_angstrom": [[6.169, 8.598, 8.749], [7.579, 9.33, 14.675], [9.643, 3.123, 10.048], [10.021, 0.626, 11.735], [8.49, 3.844, 13.821], [3.147, 6.063, 6.99], [9.769, 8.302, 13.358], [7.966, 6.501, 6.246], [5.446, 8.094, 10.159], [6.14, 9.11, 13.889], [0.25, 2.021, 11.965], [3.481, 0.656, 8.409], [9.188, 4.195, 12.338], [1.668, 5.991, 7.68], [5.462, 10.441, 13.381], [1.436, 3.488, 6.38], [3.597, 5.015, 13.597], [9.088, 9.669, 14.146], [7.749, 8.847, 8.94], [3.184, 1.4, 12.272], [5.076, 1.288, 10.407], [1.328, 7.372, 11.733], [9.06, 3.06, 6.726], [9.16, 4.525, 7.371], [2.323, 1.757, 8.597], [0.084, 3.666, 11.598], [4.155, 5.033, 12.094], [1.652, 6.126, 10.679], [2.502, 4.258, 5.367], [5.231, 5.897, 5.59], [8.568, 7.654, 9.694], [6.958, 3.506, 13.418], [0.892, 1.212, 9.119], [1.892, 6.64, 9.16], [6.237, 7.256, 11.339], [2.134, 4.19, 14.091], [6.396, 6.218, 6.734], [0.098, 8.403, 11.96], [6.425, 4.864, 7.671], [9.197, 1.808, 7.76], [5.166, 8.183, 14.758], [5.918, 7.503, 7.589], [6.14, 3.351, 7.094], [2.119, 2.193, 7.045], [5.834, 2.175, 8.163], [2.908, 2.697, 9.806], [3.899, 4.96, 6.017], [2.358, 8.978, 14.573], [10.445, 3.09, 5.786], [4.702, 3.563, 6.345], [8.569, 5.098, 14.876], [1.261, 5.011, 15.164], [3.151, 5.711, 11.07], [0.682, 9.93, 11.834], [5.538, 5.913, 11.938], [3.83, 2.184, 11.091], [4.632, 3.563, 11.56], [9.229, 0.612, 10.29], [7.493, 2.953, 6.211], [9.268, 1.153, 21.404], [7.554, 6.676, 10.558], [9.624, 8.241, 10.704], [2.788, 2.928, 14.839], [9.209, 6.753, 8.577], [0.376, 6.528, 6.759], [5.028, 0.92, 8.828], [8.969, 0.233, 12.903], [9.854, 1.72, 9.242], [5.696, 10.062, 8.328], [9.309, 6.097, 7.129], [1.32, 4.409, 7.74], [9.164, 2.635, 20.796], [7.397, 10.138, 23.815], [0.676, 2.719, 16.912], [2.143, 2.403, 25.58], [5.647, 3.774, 24.105], [9.667, 5.46, 17.478], [4.171, 4.102, 19.878], [3.899, 6.358, 25.208], [1.895, 9.253, 22.107], [2.147, 3.773, 24.107], [9.62, 3.817, 16.346], [9.146, 9.024, 24.108], [9.022, 3.854, 21.912], [5.649, 5.212, 25.631], [7.39, 7.932, 21.379], [0.506, 9.072, 18.142], [7.395, 7.612, 23.624], [0.399, 6.359, 25.208], [0.394, 7.611, 23.623], [9.146, 7.654, 25.581], [8.138, 2.819, 17.157], [6.506, 3.136, 18.132], [5.648, 10.462, 25.63], [3.444, 8.446, 16.154], [4.335, 0.908, 20.42], [9.102, 8.961, 21.967], [6.917, 6.869, 17.106], [2.144, 7.652, 25.583], [6.932, 4.989, 19.071], [2.146, 9.023, 24.109], [7.398, 6.359, 25.207], [3.891, 7.611, 23.624], [5.91, 9.163, 21.969], [0.397, 1.11, 25.205], [0.397, 10.137, 23.817], [0.271, 10.132, 21.413], [7.227, 8.296, 19.443], [2.438, 3.94, 21.917], [9.818, 0.26, 18.569], [0.393, 2.361, 23.621], [5.324, 3.737, 16.693], [1.352, 4.013, 12.69], [0.71, 1.68, 18.614], [7.263, 4.728, 21.067], [9.147, 10.462, 25.631], [3.89, 2.361, 23.622], [3.971, 0.523, 18.044], [0.398, 4.888, 23.818], [2.147, 10.461, 25.632], [10.229, 3.097, 19.688], [5.644, 2.404, 25.576], [3.049, 6.634, 20.665], [4.039, 5.227, 21.539], [2.15, 5.211, 25.633], [3.897, 1.11, 25.206], [9.144, 2.404, 25.577], [3.897, 4.887, 23.818], [5.644, 7.654, 25.579], [9.147, 3.775, 24.105], [1.804, 0.113, 17.698], [7.398, 1.11, 25.204], [3.896, 10.137, 23.818], [8.604, 6.31, 20.689], [5.898, 1.21, 18.127], [5.646, 9.025, 24.107], [3.111, 2.408, 20.606], [7.392, 2.363, 23.621], [0.558, 8.638, 20.035], [8.293, 6.639, 18.4], [9.148, 5.212, 25.631], [3.995, 0.268, 16.102], [7.398, 4.89, 23.815], [1.663, 7.908, 17.04], [5.043, 6.738, 18.684], [9.961, 9.995, 15.408], [5.685, 3.801, 22.017], [3.797, 8.962, 20.899], [1.451, 1.129, 20.556], [7.604, 2.772, 20.17], [3.952, 6.544, 16.548], [0.004, 7.036, 15.515], [0.535, 4.999, 10.661], [9.356, 8.152, 17.543], [7.209, 3.739, 10.983], [2.884, 4.33, 17.084], [2.789, 2.292, 18.611], [3.316, 9.536, 12.536], [1.509, 0.854, 15.237], [9.412, 2.753, 14.571], [7.713, 9.974, 17.503], [0.603, 6.484, 21.418], [6.603, 8.207, 12.55], [5.07, 2.029, 14.595], [5.928, 6.331, 21.307], [4.126, 9.053, 18.247], [6.548, 1.064, 21.667], [5.939, 5.809, 15.266]]}, "structure_after_r2SCAN": {"cell_angstrom": [10.5, 10.5, 31.0], "elements": "Si O O Si Si O O O O Si O O O Si O Si O Si O O O O Si O Si Si Si Si O O Si O O O Si Si Si Si O O O O Si O O O Si O O O O O O O O Si O O O O O O O O O Si O Si O Si O Si O O O Hf O O Hf O Hf Hf Hf O O Hf Hf O Hf O O O Hf O Hf O O O O O Hf Hf O O Hf O Hf O O O O O O Hf Hf O O Hf O O O O O Hf O Hf O O O Hf O Hf O O O Hf Hf O O Hf O O O O Sr O O Sr O O O Sr O O Sr Sr O Sr Sr O Sr Sr O Sr O O Sr Sr", "tags": "011110101110101011011100011100110011010010000101001111111101111000100001212211212121211222211211112122212211112111122122121122222212211212112121111111111111111111111111", "positions_angstrom": [[6.169, 8.598, 8.749], [7.727, 9.327, 14.643], [9.62, 3.118, 10.027], [10.116, 0.608, 11.698], [8.67, 3.909, 13.845], [3.147, 6.063, 6.99], [9.863, 8.288, 13.314], [7.966, 6.501, 6.246], [5.466, 8.072, 10.153], [6.289, 9.16, 13.851], [0.341, 2.012, 11.88], [3.481, 0.656, 8.409], [9.298, 4.226, 12.319], [1.668, 5.991, 7.68], [5.653, 10.515, 13.349], [1.436, 3.488, 6.38], [3.617, 5.126, 13.57], [9.236, 9.664, 14.117], [7.749, 8.847, 8.94], [3.155, 1.315, 12.196], [5.098, 1.299, 10.398], [1.373, 7.311, 11.72], [9.06, 3.06, 6.726], [9.16, 4.525, 7.371], [2.323, 1.757, 8.597], [0.176, 3.654, 11.609], [4.202, 5.039, 12.088], [1.723, 6.081, 10.67], [2.502, 4.258, 5.367], [5.231, 5.897, 5.59], [8.588, 7.666, 9.694], [7.118, 3.579, 13.48], [0.892, 1.212, 9.119], [1.892, 6.64, 9.16], [6.286, 7.254, 11.334], [2.264, 4.178, 14.081], [6.396, 6.218, 6.734], [0.174, 8.383, 11.915], [6.425, 4.864, 7.671], [9.197, 1.808, 7.76], [5.291, 8.232, 14.685], [5.918, 7.503, 7.589], [6.14, 3.351, 7.094], [2.119, 2.193, 7.045], [5.834, 2.175, 8.163], [2.942, 2.707, 9.784], [3.899, 4.96, 6.017], [2.477, 8.92, 14.616], [10.445, 3.09, 5.786], [4.702, 3.563, 6.345], [8.814, 5.182, 14.845], [1.37, 4.941, 15.184], [3.241, 5.681, 10.996], [0.766, 9.902, 11.769], [5.591, 5.908, 11.924], [3.84, 2.168, 11.094], [4.645, 3.535, 11.613], [9.27, 0.586, 10.281], [7.493, 2.953, 6.211], [9.57, 1.125, 21.318], [7.591, 6.673, 10.547], [9.693, 8.23, 10.66], [3.018, 2.94, 14.765], [9.209, 6.753, 8.577], [0.376, 6.528, 6.759], [5.028, 0.92, 8.828], [9.089, 0.24, 12.888], [9.854, 1.72, 9.242], [5.696, 10.062, 8.328], [9.309, 6.097, 7.129], [1.32, 4.409, 7.74], [9.453, 2.613, 20.737], [7.729, 10.088, 23.791], [0.961, 2.7, 16.877], [2.475, 2.353, 25.556], [5.98, 3.724, 24.081], [9.979, 5.488, 17.454], [4.487, 4.113, 19.827], [4.231, 6.308, 25.184], [2.235, 9.202, 22.078], [2.479, 3.723, 24.083], [9.972, 3.884, 16.288], [9.478, 8.974, 24.084], [9.316, 3.804, 21.871], [5.982, 5.162, 25.607], [7.725, 7.907, 21.377], [0.753, 9.089, 18.158], [7.728, 7.562, 23.599], [0.731, 6.309, 25.184], [0.726, 7.561, 23.599], [9.479, 7.604, 25.557], [8.418, 2.97, 17.088], [6.804, 3.163, 18.086], [5.981, 10.413, 25.606], [3.654, 8.445, 16.193], [4.673, 0.906, 20.295], [9.435, 8.941, 21.953], [7.207, 6.91, 17.094], [2.476, 7.603, 25.559], [7.227, 4.997, 19.041], [2.478, 8.973, 24.085], [7.731, 6.309, 25.183], [4.224, 7.561, 23.6], [6.244, 9.14, 21.936], [0.729, 1.06, 25.181], [0.729, 10.087, 23.793], [0.61, 10.144, 21.471], [7.54, 8.275, 19.438], [2.78, 3.904, 21.878], [10.082, 0.292, 18.408], [0.725, 2.311, 23.597], [5.59, 3.816, 16.68], [1.455, 3.993, 12.686], [1.0, 1.666, 18.589], [7.572, 4.704, 21.043], [9.479, 10.412, 25.607], [4.222, 2.311, 23.598], [4.262, 0.528, 18.018], [0.731, 4.838, 23.794], [2.48, 10.412, 25.608], [10.521, 3.088, 19.636], [5.976, 2.354, 25.552], [3.396, 6.622, 20.637], [4.37, 5.213, 21.534], [2.482, 5.161, 25.608], [4.23, 1.06, 25.182], [9.476, 2.354, 25.553], [4.229, 4.837, 23.794], [5.977, 7.604, 25.555], [9.479, 3.725, 24.081], [2.111, 0.079, 17.708], [7.73, 1.06, 25.18], [4.228, 10.087, 23.794], [8.921, 6.287, 20.647], [6.177, 1.236, 17.911], [5.978, 8.975, 24.083], [3.442, 2.415, 20.549], [7.725, 2.313, 23.596], [0.819, 8.693, 20.039], [8.584, 6.623, 18.4], [9.48, 5.163, 25.607], [4.189, 0.266, 16.055], [7.73, 4.84, 23.791], [1.919, 7.874, 17.098], [5.334, 6.72, 18.681], [10.153, 9.977, 15.343], [5.998, 3.764, 21.972], [4.134, 8.966, 20.876], [1.772, 1.121, 20.527], [7.896, 2.747, 20.102], [4.213, 6.558, 16.539], [0.282, 7.124, 15.503], [0.65, 4.914, 10.611], [9.64, 8.14, 17.527], [7.278, 3.705, 11.076], [3.15, 4.354, 17.096], [3.086, 2.297, 18.56], [3.479, 9.506, 12.634], [1.735, 0.843, 15.258], [9.618, 2.802, 14.523], [7.924, 9.87, 17.498], [0.938, 6.524, 21.393], [6.695, 8.235, 12.501], [5.348, 2.045, 14.756], [6.254, 6.305, 21.301], [4.46, 9.054, 18.183], [6.87, 1.038, 21.67], [6.21, 5.856, 15.279]]}, "run_times": ["melt and quench of 2 cells with the learned potential PET-MAD, 64 runs (168 atoms): 3,206 to 5,577 s each on 4 vCPUs (AMD EPYC, Intel Xeon).", "r²SCAN relaxation, 128 runs (168 atoms): 98 to 1,326 s each on 16 vCPUs (AMD EPYC, Intel Xeon).", "HSE06 single point, 4 runs (168 atoms): 426 to 1,154 s each on 16 vCPUs (AMD EPYC, Intel Xeon)."]}